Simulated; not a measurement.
{"formula": "CuCo3S8", "space_group": "R-3", "property": "relaxed structure and formation energy", "method": {"name": "r²SCAN", "program": "dft", "known_error": "On magnetic metals in our tests, it missed measured formation enthalpies by 0.08 eV per atom and volumes by 2% on average. Its competing phases and elements may have used any of our builds. Put on one zero, their energies agreed within 0.13 meV per atom in nine of ten, but about one magnetic run in fifty ended in another state."}, "notes": ["A learned potential took the relaxation's first steps, and DFT finished it. No distortion of lower symmetry was looked for, except any that an order of spins or orbitals brings, so the crystal may be unstable against one.", "The hull is built from a list of measured and predicted phases of these elements, in the same method. Most of those were relaxed by a learned potential and then loosely by DFT, which in a few left the potential's cell as it was.", "In our tests the cohesive energies of 22 transition metals missed by 0.4 eV per atom on average, and a compound carries its elements' errors in proportion.", "The states at the Fermi level are averaged over about 0.1 eV.", "A label such as S1 counts that element's sites, in the structure's order.", "Our list of phases has no other structure of this formula, so none was compared.", "Without a U, r²SCAN can turn an insulating sulfide or selenide with moments into a metal, as r²SCAN did GaV₄S₈ in our tests, though most such metals had no gap in HSE06 either.", "r²SCAN can give a metal moments that are too large, or that the real one lacks, and can choose the wrong order."], "values": {"formation_energy_eV_per_atom": -0.382, "energy_above_hull_meV_per_atom": 34, "cohesive_energy_eV_per_atom": 3.86, "band_gap_eV": 0.0, "states_at_fermi_level_per_eV_per_atom": 0.31, "unenhanced_sommerfeld_coefficient_mJ_per_K2_per_mol_of_atoms": 0.73, "density_g_per_cm3": 4.74, "volume_Å3_per_atom": 14.49, "magnetic_order": "ferromagnetic", "kind_of_order_is_decided_in_this_method": true, "net_moment_μB_per_formula_unit": 2.0, "dimensions_of_bonding": 3, "is_polar": false, "nearest_neighbours_Å": {"S–S": 2.08, "Co–S": 2.3, "Cu–S": 2.43}, "neighbours": {"Cu": "6 S at 2.43 Å [CuS₆ octahedron, angles 86 to 94°]", "Co": "6 S (2 at 2.30, 2 at 2.32 and 2 at 2.35 Å) [CoS₆ octahedron, angles 86 to 94°]", "S1": "1 S at 2.11 Å and 3 Co at 2.35 Å", "S2": "1 S at 2.08 Å, 2 Co at 2.30 and 2.32 Å and 1 Cu at 2.43 Å"}, "shortest_distances_of_other_pairs_Å": {"Cu–Co": 3.94, "Co–Co": 3.94}, "lowest_mixture_of_other_formulas": [{"formula": "CuCo2S4", "space_group": "Fd-3m", "share_of_atoms": 0.583, "formation_energy_eV_per_atom": -0.516, "structure_is_from": "the Materials Project"}, {"formula": "CoS2", "space_group": "Pa-3", "share_of_atoms": 0.25, "formation_energy_eV_per_atom": -0.46, "structure_is_from": "the Materials Project"}, {"formula": "S", "share_of_atoms": 0.167}], "energy_above_that_mixture_meV_per_atom": 34}, "structure": {"cell": {"a": 7.911, "c": 9.626}, "sites": [["Cu", "3a", 0, 0, 0], ["Co", "9e", 0.5, 0, 0], ["S", "6c", 0, 0, 0.3903], ["S", "18f", 0.0215, 0.2691, 0.8649]], "relaxed_in": "r²SCAN", "before_relaxation": {"source": "a calculated one from the Open Quantum Materials Database", "space_group": "R-3", "cell": {"a": 7.845, "c": 9.586}, "sites": [["Cu", "3a", 0, 0, 0], ["Co", "9e", 0.5, 0, 0], ["S", "6c", 0, 0, 0.3865], ["S", "18f", 0.0182, 0.2686, 0.8654]]}}, "notes_on_the_results": {"notes": ["Through its 6 S, Cu shares corners with 12 Co. Through its 6 S, Co shares corners with 4 Cu and 8 Co (Co–S–Co 115 to 117°).", "The formation energy is relative to fcc Cu, ferromagnetic fcc Co (lower in r²SCAN than its usual form) and orthorhombic S₈."]}, "run_times": {"relaxation_and_ground_state": ["The learned potential PET-OMat, first guess at the structure, which DFT may not use (12 atoms): 8 s on 4 vCPUs (AMD EPYC).", "r²SCAN single point, 2 runs (12 atoms): 12 s (54 k-points, spin-polarised) and 13 s (250 k-points, light settings) on 4 vCPUs (AMD EPYC).", "r²SCAN single point, 20 runs (spin-polarised): from 8 s (12 atoms, 250 k-points, light settings) to 1.7 min (24 atoms, 324 k-points) on 16 vCPUs (AMD EPYC), summing to 9.6 min.", "r²SCAN relaxation, 4 runs (spin-polarised): from 15 s (12 atoms, 250 k-points, 6 steps) to 52 s (24 atoms, 128 k-points, 7 steps) on 16 vCPUs (AMD EPYC), summing to 2.4 min.", "r²SCAN single point with band energies, 2 runs (12 atoms, 648 k-points, spin-polarised): 16 s (bands at 31 k-points) and 31 s (bands at 246 k-points) on 16 vCPUs (AMD EPYC).", "Together these used 3.5 vCPU-hours."]}}